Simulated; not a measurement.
{"material": "amorphous SiO₂/largely crystalline HfO₂ with an oxide layer of 50% Dy and 50% Gd, at 3.6×10¹⁴ cations/cm²", "family": "thinner and thicker dipole layers between amorphous silica and largely crystalline hafnia", "design": {"dopant": "Dy", "codopant": "Gd", "share": 50, "cations": 4}, "added_cations_1e14_per_cm2": {"Dy": 1.81, "Gd": 1.81}, "method": "Learned potentials made this structure. NEP89 quenched the two films, and PET-MAD relaxed them, and then, with every mass set to 25 u, melted the middle of the stack at 5000 K, held it at 3200 K for 4.5 ps, cooled it to 1400 K in 9 ps and then to 100 K, and relaxed it. r²SCAN in VASP at 420 eV (PAW, Γ point, dipole correction) then relaxed it for up to 12 steps, towards 0.12 eV/Å. Atoms tagged 0 stayed where the potentials put them, and those tagged 2 moved as one body. A threshold shift is the vacuum step of a blank, which is the same stack with a layer of HfO₂, less this stack's. The learned potential is poor for open 4f shells, so it melted Y in place of Dy, and only the DFT relaxation tells the two apart. There Dy is trivalent, with its 4f electrons held in the core, so their levels are left out of the gap. The learned potential is poor for open 4f shells, so it melted Y in place of Gd, and only the DFT relaxation tells the two apart. There Gd is trivalent, with its 4f electrons held in the core, so their levels are left out of the gap. Our DFT code has no PAW file of Eu, Gd or Yb with 4f in the core, so VASP calculated these cells. The undoped ones are our DFT code's. The blank's layer has as many cations as this one. What HSE06 adds to the blank is taken from a blank with eight. No cell was tested for whether bonds still join the silica to the hafnia.", "check_against_measurements": "At this dose the method failed its check. With La, Al and Y, mean shifts from the blank were 0.165 V off, where predicting no shift gives 0.166, though the three came out in the measured order. From the stack with no layer, which wasn't the check's zero, they were 0.05 V off. The measured values were interpolated or scaled from other doses, and the other elements and quantities are unchecked at this one. Measured with Dy alone, in other stacks: about −0.25 V from a 1 nm cap, of which an unknown share reached the interface (Van Elshocht et al., Journal of Vacuum Science and Technology B 27, 209, 2009). Measured with Gd alone, in other stacks: about −0.35 V from a cap of unknown dose, though +0.11 V without the gate's silicon overlayer (Caraveo-Frescas et al., Applied Physics Letters, 2012).", "limits": "There is no silicon channel, gate metal or fixed charge, and the layer was put at the interface by hand. The potentials have no explicit long-range electrostatics. PET-MAD's energies favour large dipoles more than r²SCAN's do, so it probably exaggerates differences between layers. The slab's free faces can set its gap. The melt's height is fixed by an assumed volume for each oxide, which the added thickness mostly repeats.", "note": "This is one small glass. Its step scatters from glass to glass by 0.6 to 1.2 V, depending on the layer, so only the mean of many is a prediction. A state's shares are of its weight inside VASP's PAW spheres, and another division would give other shares.", "caution": "Some of these results are doubtful; see the notes after them.", "zero_of_the_shifts": "The blank only adds HfO₂ to HfO₂, which should shift nothing, yet its vacuum step lies 0.21 ± 0.05 V from that of the stack with no layer, for an unknown cause. So the zero of these shifts is unsure by about that much, and those from the blank were mostly more negative than the measured ones.", "threshold_shift_of_all_cells_V": {"mean": -0.305, "standard_error": 0.072, "cells": 127, "mean_from_the_stack_with_no_layer": -0.09}, "r2SCAN": {"vacuum_step_hafnia_less_silica_eV": -1.58, "slab_gap_eV": 3.725, "highest_filled_state_shares": {"Si": 0.01, "O": 0.93, "Hf": 0.01, "Dy": 0.0, "Gd": 0.05}, "lowest_empty_state_shares": {"Si": 0.0, "O": 0.23, "Hf": 0.72, "Dy": 0.05, "Gd": 0.01}, "threshold_shift_V": -0.24, "largest_force_left_eV_per_angstrom": 0.187, "dopants": {"Dy": {"effective_coordination_number": 4.88, "oxygen_bond_angstrom": 2.232, "share_of_its_oxygens_on_Si": 0.2, "share_of_its_oxygens_on_Hf": 0.9}, "Gd": {"effective_coordination_number": 4.56, "oxygen_bond_angstrom": 2.272, "share_of_its_oxygens_on_Si": 0.56, "share_of_its_oxygens_on_Hf": 0.67}}, "Si_O_Si_bridges": 42, "oxygens_on_one_Si": 12, "O_O_bonds": 0}, "structure_from_the_learned_potentials": {"cell_angstrom": [10.5, 10.5, 28.0], "elements": "Si Si Si O O O O O Si O O O O O O O O O Si O Si O O O Si O O O O O Si O Si O O Si Si O Si Si Si O O O Si O O O Si O O Si O Si Si O O O O O O O O Si O O O Si Si O Si Si Hf O O Hf Hf O Hf O O O O O O Hf O Hf O Hf Hf O O Hf Hf O O O O Hf O O Hf O O O O Hf Hf Hf O Hf O O O O O Hf O O O O O Hf O Hf Hf O Hf O O O Hf O Hf O O O O O Hf O O O O Dy O O O Gd O O Gd Dy", "tags": "1010001100100101101101001010101101011000111101100110110100011001010110001221222122211212222212121222111211211122111121211121212211112222212111211111111111", "positions_angstrom": [[6.304, 8.274, 11.209], [5.356, 6.507, 5.911], [5.505, 1.714, 9.287], [4.18, 5.397, 5.75], [1.628, 4.806, 5.679], [1.114, 8.47, 7.845], [4.637, 2.59, 10.346], [8.241, 5.218, 12.732], [8.049, 5.33, 6.123], [6.78, 2.412, 8.576], [1.016, 2.023, 12.588], [6.089, 2.103, 6.059], [2.906, 4.525, 7.974], [0.254, 10.35, 18.009], [0.042, 10.028, 6.046], [9.173, 1.02, 10.147], [6.398, 6.918, 12.115], [6.75, 5.894, 5.318], [2.865, 5.58, 9.206], [6.362, 7.952, 15.363], [1.043, 8.726, 6.253], [5.594, 7.94, 9.783], [2.514, 9.02, 5.694], [9.442, 9.755, 8.379], [0.119, 1.608, 9.587], [4.476, 9.098, 7.597], [5.304, 9.277, 11.989], [7.927, 3.803, 6.631], [3.256, 0.471, 12.165], [8.487, 1.21, 6.828], [0.225, 4.64, 10.525], [1.4, 0.871, 10.278], [0.017, 8.71, 9.003], [0.408, 7.39, 12.543], [3.513, 2.834, 6.037], [1.71, 0.785, 11.854], [7.789, 0.312, 10.873], [0.571, 7.324, 5.593], [4.574, 1.642, 6.41], [4.758, 7.742, 8.431], [4.474, 3.908, 11.299], [0.779, 10.075, 12.551], [6.351, 0.591, 10.108], [7.924, 0.897, 12.348], [0.358, 5.767, 6.032], [0.364, 3.136, 9.99], [0.859, 8.856, 10.348], [5.62, 6.753, 7.494], [9.351, 6.058, 8.557], [1.419, 5.589, 9.94], [9.294, 5.069, 9.843], [4.083, 9.208, 6.016], [3.886, 5.094, 10.363], [1.176, 8.582, 11.9], [9.804, 0.37, 7.25], [9.555, 7.462, 9.277], [4.896, 7.964, 5.292], [0.142, 5.61, 7.652], [4.504, 1.344, 8.015], [7.688, 9.142, 10.963], [8.416, 2.501, 17.074], [0.369, 1.413, 7.955], [4.37, 0.25, 5.593], [6.648, 5.407, 12.756], [9.456, 5.36, 5.296], [2.778, 8.429, 12.127], [3.315, 7.041, 8.598], [3.876, 9.519, 12.657], [7.881, 8.482, 15.16], [8.207, 6.273, 7.443], [3.06, 4.377, 6.351], [7.349, 2.369, 7.04], [9.74, 6.144, 13.524], [9.86, 5.26, 22.652], [6.363, 8.066, 22.707], [7.859, 3.569, 18.804], [1.113, 9.218, 22.276], [9.862, 0.01, 22.653], [8.111, 3.967, 22.281], [3.581, 10.145, 16.738], [1.112, 7.748, 20.886], [1.11, 5.223, 20.694], [2.86, 5.26, 22.647], [5.538, 1.486, 14.631], [10.198, 3.197, 14.478], [2.862, 1.384, 21.177], [4.074, 9.493, 14.239], [8.114, 9.217, 22.28], [6.359, 2.817, 22.708], [6.361, 1.381, 21.183], [1.111, 3.968, 22.276], [8.109, 2.496, 20.894], [2.818, 2.128, 19.096], [2.862, 6.634, 21.178], [2.499, 5.876, 16.715], [4.62, 10.473, 20.695], [8.518, 5.135, 17.638], [2.863, 8.07, 22.703], [4.617, 5.224, 20.696], [4.612, 3.967, 22.278], [9.831, 3.176, 19.271], [6.356, 2.188, 19.136], [9.766, 6.685, 17.259], [8.112, 7.747, 20.892], [9.489, 5.688, 15.45], [0.37, 4.721, 12.153], [8.111, 5.22, 20.697], [4.529, 3.166, 14.85], [1.59, 3.75, 13.625], [0.949, 8.755, 18.878], [4.614, 7.748, 20.889], [9.859, 1.381, 21.18], [1.212, 7.592, 17.181], [0.884, 2.659, 17.121], [3.564, 3.716, 12.677], [6.104, 9.878, 17.424], [8.111, 10.471, 20.698], [5.498, 10.212, 15.446], [6.361, 5.258, 22.655], [2.845, 8.672, 19.288], [2.984, 4.7, 18.347], [2.634, 2.475, 14.852], [1.11, 10.473, 20.694], [9.845, 3.773, 16.349], [9.865, 8.069, 22.704], [4.383, 9.023, 18.076], [4.615, 9.218, 22.278], [1.109, 2.496, 20.886], [1.298, 3.531, 18.882], [8.714, 8.323, 16.6], [9.931, 7.363, 19.146], [0.635, 5.086, 17.493], [6.363, 6.631, 21.181], [4.612, 2.498, 20.888], [9.861, 6.632, 21.179], [6.362, 0.008, 22.656], [2.863, 0.01, 22.646], [4.047, 5.012, 15.784], [2.86, 2.82, 22.702], [8.709, 7.829, 13.975], [4.628, 3.262, 18.59], [7.638, 10.12, 15.078], [9.862, 2.819, 22.705], [1.584, 5.31, 14.878], [4.622, 2.646, 16.787], [1.747, 0.88, 16.341], [6.086, 4.972, 14.253], [6.074, 4.678, 18.256], [10.278, 0.481, 15.485], [8.774, 0.209, 17.024], [5.957, 4.334, 11.75], [4.202, 7.23, 17.236], [9.622, 1.156, 13.567], [5.886, 5.974, 16.319]]}, "structure_after_r2SCAN": {"cell_angstrom": [10.5, 10.5, 28.0], "elements": "Si Si Si O O O O O Si O O O O O O O O O Si O Si O O O Si O O O O O Si O Si O O Si Si O Si Si Si O O O Si O O O Si O O Si O Si Si O O O O O O O O Si O O O Si Si O Si Si Hf O O Hf Hf O Hf O O O O O O Hf O Hf O Hf Hf O O Hf Hf O O O O Hf O O Hf O O O O Hf Hf Hf O Hf O O O O O Hf O O O O O Hf O Hf Hf O Hf O O O Hf O Hf O O O O O Hf O O O O Dy O O O Gd O O Gd Dy", "tags": "1010001100100101101101001010101101011000111101100110110100011001010110001221222122211212222212121222111211211122111121211121212211112222212111211111111111", "positions_angstrom": [[6.323, 8.335, 11.19], [5.356, 6.507, 5.911], [5.505, 1.712, 9.277], [4.18, 5.397, 5.75], [1.628, 4.806, 5.679], [1.114, 8.47, 7.845], [4.678, 2.612, 10.35], [8.309, 5.367, 12.766], [8.049, 5.33, 6.123], [6.78, 2.412, 8.576], [1.098, 2.173, 12.552], [6.089, 2.103, 6.059], [2.906, 4.525, 7.974], [0.39, 10.671, 17.877], [0.042, 10.028, 6.046], [9.234, 1.02, 10.192], [6.412, 6.972, 12.08], [6.75, 5.894, 5.318], [2.874, 5.586, 9.193], [6.444, 8.203, 15.144], [1.043, 8.726, 6.253], [5.577, 7.995, 9.787], [2.514, 9.02, 5.694], [9.442, 9.755, 8.379], [0.155, 1.63, 9.582], [4.476, 9.098, 7.597], [5.375, 9.353, 12.023], [7.927, 3.803, 6.631], [3.336, 0.614, 12.163], [8.487, 1.21, 6.828], [0.221, 4.673, 10.49], [1.475, 0.952, 10.267], [0.017, 8.71, 9.003], [0.54, 7.489, 12.547], [3.513, 2.834, 6.037], [1.791, 0.916, 11.842], [7.789, 0.34, 10.851], [0.571, 7.324, 5.593], [4.574, 1.642, 6.41], [4.758, 7.742, 8.431], [4.548, 3.962, 11.254], [0.862, 10.204, 12.54], [6.359, 0.568, 10.054], [7.837, 0.986, 12.304], [0.358, 5.767, 6.032], [0.372, 3.164, 9.979], [0.829, 8.948, 10.345], [5.62, 6.753, 7.494], [9.351, 6.058, 8.557], [1.431, 5.606, 9.923], [9.273, 5.066, 9.833], [4.083, 9.208, 6.016], [3.932, 5.13, 10.326], [1.236, 8.707, 11.877], [9.804, 0.37, 7.25], [9.579, 7.452, 9.292], [4.896, 7.964, 5.292], [0.142, 5.61, 7.652], [4.504, 1.344, 8.015], [7.723, 9.173, 10.954], [8.399, 2.854, 16.923], [0.369, 1.413, 7.955], [4.37, 0.25, 5.593], [6.715, 5.473, 12.682], [9.456, 5.36, 5.296], [2.849, 8.578, 12.047], [3.315, 7.041, 8.598], [3.931, 9.646, 12.633], [7.978, 8.739, 15.014], [8.207, 6.273, 7.443], [3.06, 4.377, 6.351], [7.349, 2.369, 7.04], [9.846, 6.297, 13.531], [9.84, 6.172, 22.599], [6.344, 8.978, 22.655], [7.878, 3.894, 18.64], [1.094, 10.13, 22.224], [9.842, 0.921, 22.6], [8.091, 4.879, 22.228], [3.493, 10.371, 16.762], [1.092, 8.66, 20.833], [1.091, 6.135, 20.641], [2.841, 6.172, 22.595], [5.504, 1.649, 14.602], [10.2, 3.415, 14.376], [2.842, 2.296, 21.125], [4.07, 9.633, 14.232], [8.094, 10.128, 22.228], [6.339, 3.729, 22.656], [6.341, 2.292, 21.13], [1.092, 4.88, 22.223], [8.09, 3.408, 20.842], [2.81, 2.676, 19.039], [2.843, 7.546, 21.125], [2.461, 6.19, 16.499], [4.601, 11.385, 20.642], [8.63, 5.471, 17.741], [2.843, 8.982, 22.65], [4.598, 6.136, 20.643], [4.593, 4.879, 22.225], [9.826, 3.322, 19.127], [6.308, 2.676, 19.058], [9.748, 6.998, 17.19], [8.093, 8.659, 20.839], [9.324, 5.95, 15.44], [0.361, 4.814, 12.106], [8.091, 6.132, 20.645], [4.556, 3.365, 14.746], [1.614, 3.925, 13.535], [1.018, 9.036, 18.669], [4.595, 8.66, 20.837], [9.84, 2.293, 21.128], [1.167, 7.88, 16.996], [0.89, 2.988, 17.014], [3.624, 3.837, 12.633], [6.076, 9.978, 17.302], [8.092, 11.383, 20.645], [5.562, 10.352, 15.335], [6.342, 6.17, 22.602], [2.868, 8.524, 19.121], [2.981, 5.09, 18.118], [2.635, 2.721, 14.785], [1.091, 11.385, 20.641], [9.857, 4.074, 16.202], [9.845, 8.981, 22.651], [4.366, 9.174, 17.936], [4.596, 10.13, 22.226], [1.09, 3.408, 20.834], [1.276, 3.947, 18.722], [8.735, 8.618, 16.493], [9.924, 7.888, 19.013], [0.628, 5.415, 17.335], [6.344, 7.543, 21.129], [4.593, 3.41, 20.836], [9.842, 7.544, 21.127], [6.343, 0.92, 22.604], [2.844, 0.922, 22.594], [3.918, 5.282, 15.494], [2.84, 3.732, 22.649], [8.86, 8.064, 13.881], [4.611, 3.718, 18.436], [7.694, 10.38, 14.973], [9.843, 3.731, 22.652], [1.342, 5.574, 14.686], [4.572, 2.969, 16.69], [1.769, 1.195, 16.243], [6.079, 5.025, 14.155], [6.074, 5.036, 17.945], [10.311, 0.753, 15.397], [8.854, 0.503, 16.954], [6.05, 4.386, 11.669], [4.143, 7.513, 16.893], [9.607, 1.336, 13.447], [5.796, 6.248, 16.044]]}, "notes_on_the_results": {"known_limit": "Where our DFT code holds a lanthanide's 4f shell in the core, it uses pslibrary's PAW files with an added f projector. That projector was set by agreement with VASP, so a repeat in VASP isn't wholly independent. "}, "run_times": ["melt and quench of 2 cells with the learned potential PET-MAD, 64 runs (154 atoms): 1,922 to 4,210 s each on 4 vCPUs (AMD EPYC, Intel Xeon).", "r²SCAN relaxation in VASP, 128 runs (154 atoms): 624 to 10,352 s each on 16 vCPUs (AMD EPYC, Intel Xeon).", "HSE06 single point in VASP, 4 runs (154 atoms): 999 to 1,909 s each on 16 vCPUs (AMD EPYC, Intel Xeon)."]}